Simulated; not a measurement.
{"formula": "CsLuCoSe3", "space_group": "Cmcm", "property": "Bader charges", "method": {"name": "r²SCAN+rVV10, with Bader's analysis of the density", "program": "our DFT code", "known_error": "In our tests on over 100 crystals, our DFT code's and VASP's mean charges of an element differed by 0.01 e in the median, and by about 0.3 e at most, in perchlorates, where our DFT code's match a calculation with all the electrons."}, "notes": ["Sites are numbered by element in the order of the structure's list, and are given only where an element's atoms differ by 0.05 e or more.", "A Bader charge is not an oxidation state: in a salt it's usually smaller, and in an alloy it also counts how the atoms share the space.", "Our own script averages the atoms' charges, and gives any maximum of the density on a bond between two like atoms of a non-metal or metalloid to those atoms.", "The remaining notes are on the crystal's structure and ground state.", "r²SCAN's large moments can open a gap in a chalcogenide or pnictide of Fe, Co or Ni that is really a metal, as FeSe is, though a real gap may also be over twice as wide.", "r²SCAN+rVV10 can choose the wrong magnetic order, or give one to a crystal that really has none."], "values": {"mean_charges_e": {"Cs": 0.81, "Lu": 1.9, "Co": 0.7, "Se": -1.14}, "charges_of_unlike_sites_e": {"Se1": -1.09, "Se2": -1.16}, "mean_basin_volumes_Å3": {"Cs": 36.8, "Lu": 14.2, "Co": 13.7, "Se": 35.0}}, "structure": {"cell": {"a": 4.031, "b": 15.822, "c": 10.638}, "sites": [["Cs", "4c", 0, 0.2593, 0.25], ["Lu", "4a", 0, 0, 0], ["Co", "4c", 0, 0.5359, 0.25], ["Se", "4c", 0, 0.947, 0.25], ["Se", "8f", 0, 0.3835, 0.5588]], "relaxed_in": "r²SCAN+rVV10", "starting_structure": "a calculated one from the Open Quantum Materials Database"}, "ground_state": {"method": "r²SCAN+rVV10", "program": "our DFT code", "energy_above_hull_meV_per_atom": 0, "magnetic_order": "antiferromagnetic"}, "run_times": {"this_property": ["Our DFT code, r²SCAN+rVV10 single point with Bader charges (24 atoms, 60 k-points, spin-polarised): 2.7 min on 16 vCPUs (Intel Xeon)."]}}